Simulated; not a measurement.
{"material": "Fm-3m TiC(100) on P-3m1 TiSe₂(0001)", "family": "joints between two conductors", "design": {"substrate": "TiSe2", "film": "TiC", "fit": 1}, "method": "One abrupt interface between two stoichiometric slabs in vacuum, at 0 K, with the film strained to the substrate. Indices are on the axes of each space group's standard setting. Each crystal was relaxed beforehand in r²SCAN+rVV10 in VASP. The learned potential PET-MAD ranked its faces and endings, and with D3 chose the arrangement, and but for magnetic metals and some other magnets set the film's thinning and inner displacements and each slab's far face, which DFT holds as they are. r²SCAN+rVV10 in our DFT code (PAW, 480 eV, dipole correction) relaxed up to 6 Å on each side of the interface, and the same atoms of each slab alone, for up to three pairs of endings. The values are those of the pair with the highest work of separation less the cost of its two cuts, which is the potential's less what the bare slabs gain in DFT.", "check_against_measurements": {"summary": "The works were compared with published values for 30 pairs. The 6 pairs of solid elements, whose values rest on estimated surface energies, were 0.27 J/m² off (root mean square), but the 24 of a metal on a carbide, nitride or boride, mostly measured as liquid drops and then raised by 28% (the median by which the solid metals' calculated surface energies exceed their liquids' measured surface tensions), were 1.3 J/m² too high on average, and their differences hardly beat predicting none (1.15 against 1.26 J/m²). The work functions of 41 faces, nearly all of elements, were 0.31 eV off, and 0.11 eV too low on average. Works between other compounds, and the distance, are unchecked. About a fifth of the library was added after this comparison: most of its magnets, ordered alloys and semimetals, every crystal of over 24 atoms, and those with Pr, Nd or a noble gas.", "properties": {"work of separation": {"bar": "missed, with an error in a change of 1.18 J/m², against a bar of 0.45 and 1.44 for predicting no change", "least_change_taken_as_resolved": "1.45 J/m²"}, "contact potential": {"bar": "missed, with an error in a change of 0.41 eV, against a bar of 0.30 and 0.82 for predicting no change", "least_change_taken_as_resolved": "0.45 eV"}}}, "warnings": ["Nothing tests how far the two crystals would react in time, or whether this interface could be grown. Other faces, endings or oxygen contents can give very different values."], "caution": "Some of these results are doubtful; see the notes after them.", "substrate": {"formula": "TiSe2", "space_group": "P-3m1", "lattice_lengths_A": [3.546, 3.546, 6.074], "face": "(0001)", "cells_in_the_ending": 1, "outer_planes_before_relaxing": "Se, Ti at 1.5 Å", "on_the_relaxed_bare_face": "each element's outermost atom lies at a depth of 0.0 Å for Se and 1.5 Å for Ti", "bare_work_function_eV": 5.5}, "film": {"formula": "TiC", "space_group": "Fm-3m", "lattice_lengths_A": [4.326, 4.326, 4.326], "face": "(100)", "cells_in_the_ending": 1, "outer_planes_before_relaxing": "TiC, TiC at 2.2 Å", "on_the_relaxed_bare_face": "each element's outermost atom lies at a depth of 0.0 Å for C and 0.1 Å for Ti", "note": "The lattice lengths are the unstrained crystal's, and the bare levels the strained film's.", "bare_work_function_eV": 4.65}, "fit": "8 cells of TiC(100) on 7 of TiSe₂(0001), with [01-1] along [1-100], in 76.2 Å² and 138 atoms; the film is strained by +1.4% and +0.4% in the plane and −0.2% along its normal", "values": {"work_of_separation_J_per_m2": 0.69, "shortest_distance_across_A": 2.79, "contact_potential_eV": -0.86}, "standard_errors": {}, "definitions": {"work_of_separation_J_per_m2": "The energy to part the interface into two relaxed slabs, with the film still strained.", "shortest_distance_across_A": "The shortest distance between an atom of the substrate and one of the film.", "contact_potential_eV": "The film's work function less the substrate's, on the bare faces that join."}, "search": ["the learned potential PET-MAD, with D3's dispersion, relaxed 32 placings, and has a work of separation of 0.96 J/m² for this one", "TiSe₂ ends, before relaxing and in one cell of its face, in Se, Ti at 1.5 Å", "TiC ends, before relaxing and in one cell of its face, in TiC, TiC at 2.2 Å"], "other_endings": [], "bonding": "shortest distance across 2.79 Å (Ti–Se, the film's atom first); contacts within 1.17 times their covalent radii and 0.7 Å of both atoms' shortest: Ti–Se 10.5 per nm² at 2.79–3.25 Å", "structure": {"cell_A": [[0.0, 6.142, 0.0], [-12.412, -3.071, 0.0], [0.0, 0.0, 35.84]], "symbols": "Se Ti Se Se Ti Se Se Ti Se Se Ti Se Se Ti Se Se Ti Se Se Ti Se Se Ti Se Se Ti Se Se Ti Se Se Ti Se Se Ti Se Se Ti Se Se Ti Se Ti C Ti C Ti C Ti C Ti C Ti C Ti C Ti C Ti C Ti C Ti C Ti C Ti C Ti C Ti C Ti C Ti C Ti C Ti C Ti C Ti C Ti C Ti C Ti C Ti C Ti C Ti C Ti C Ti C Ti C Ti C Ti C Ti C Ti C Ti C Ti C Ti C Ti C Ti C Ti C Ti C Ti C Ti C Ti C Ti C Ti C Ti C Ti C", "substrate_atoms": 42, "positions_from_the_learned_potential_A": [[-8.87, 1.02, 6.65], [-10.65, -0.01, 8.17], [-10.64, 2.05, 9.69], [-8.86, 1.03, 12.61], [-10.65, 0.02, 14.11], [-10.58, 2.05, 15.66], [-5.32, 1.02, 6.65], [-7.1, -0.01, 8.17], [-7.1, 2.05, 9.69], [-5.32, 1.02, 12.62], [-7.1, 0.01, 14.13], [-7.07, 2.06, 15.67], [-7.09, 4.09, 6.65], [-8.87, 3.06, 8.17], [-8.87, -1.02, 9.69], [-7.09, 4.11, 12.62], [-8.86, 3.08, 14.1], [-8.92, -1.02, 15.66], [-1.78, 1.02, 6.65], [-3.55, -0.01, 8.17], [-3.55, 2.05, 9.69], [-1.78, 1.03, 12.61], [-3.54, 0.01, 14.14], [-3.56, 2.06, 15.67], [-3.55, 4.09, 6.65], [-5.33, 3.06, 8.17], [-5.32, -1.02, 9.69], [-3.54, 4.11, 12.62], [-5.32, 3.07, 14.1], [-5.32, -1.03, 15.65], [-10.64, -2.05, 6.65], [-0.01, 6.13, 8.17], [-0.0, 2.05, 9.69], [-10.64, -2.03, 12.61], [-12.4, -3.05, 14.11], [-0.05, 2.05, 15.66], [-0.0, 4.09, 6.65], [-1.78, 3.06, 8.17], [-1.78, 5.12, 9.69], [-12.41, 1.04, 12.61], [-1.78, 3.08, 14.1], [-1.72, 5.12, 15.66], [-11.49, 0.56, 29.09], [-9.93, -0.98, 29.19], [-9.93, -0.98, 27.01], [-11.49, 0.55, 27.03], [-11.49, 0.56, 24.88], [-9.93, -0.98, 24.88], [-9.93, -0.98, 22.72], [-11.49, 0.56, 22.72], [-11.49, 0.56, 20.58], [-9.93, -0.98, 20.56], [-9.91, -0.98, 18.47], [-11.49, 0.56, 18.45], [-11.49, -2.52, 29.09], [-9.93, 2.09, 29.19], [-9.93, 2.09, 27.01], [-11.49, -2.52, 27.03], [-11.49, -2.51, 24.88], [-9.93, 2.09, 24.88], [-9.94, 2.09, 22.72], [-11.49, -2.52, 22.72], [-11.49, -2.51, 20.58], [-9.94, 2.09, 20.56], [-9.95, 2.09, 18.46], [-11.48, -2.51, 18.45], [-2.18, 3.63, 29.09], [-0.63, 2.09, 29.19], [-0.63, 2.09, 27.01], [-2.18, 3.63, 27.03], [-2.18, 3.63, 24.88], [-0.63, 2.09, 24.88], [-0.63, 2.09, 22.72], [-2.18, 3.63, 22.73], [-2.18, 3.62, 20.58], [-0.62, 2.09, 20.57], [-0.61, 2.09, 18.46], [-2.18, 3.62, 18.45], [-2.18, 0.56, 29.09], [-0.63, 5.16, 29.19], [-0.63, 5.16, 27.01], [-2.18, 0.55, 27.03], [-2.18, 0.56, 24.88], [-0.63, 5.16, 24.88], [-0.63, 5.16, 22.72], [-2.18, 0.55, 22.73], [-2.18, 0.57, 20.58], [-0.63, 5.16, 20.56], [-0.65, 5.16, 18.47], [-2.18, 0.57, 18.45], [-5.28, 3.63, 29.09], [-3.73, 2.09, 29.19], [-3.73, 2.09, 27.01], [-5.28, 3.63, 27.03], [-5.28, 3.63, 24.88], [-3.73, 2.09, 24.88], [-3.73, 2.09, 22.72], [-5.28, 3.63, 22.73], [-5.28, 3.62, 20.58], [-3.73, 2.09, 20.57], [-3.72, 2.1, 18.46], [-5.28, 3.61, 18.46], [-5.28, 0.56, 29.09], [-3.73, 5.16, 29.19], [-3.73, 5.16, 27.01], [-5.28, 0.55, 27.03], [-5.28, 0.56, 24.88], [-3.73, 5.16, 24.88], [-3.73, 5.17, 22.72], [-5.28, 0.55, 22.73], [-5.28, 0.57, 20.58], [-3.73, 5.16, 20.56], [-3.74, 5.17, 18.49], [-5.28, 0.57, 18.45], [-8.38, 3.63, 29.09], [-6.83, 2.09, 29.19], [-6.83, 2.09, 27.01], [-8.38, 3.63, 27.03], [-8.38, 3.63, 24.88], [-6.83, 2.09, 24.88], [-6.83, 2.09, 22.72], [-8.38, 3.63, 22.72], [-8.38, 3.62, 20.58], [-6.83, 2.09, 20.57], [-6.84, 2.1, 18.46], [-8.38, 3.62, 18.45], [-8.38, 0.56, 29.09], [-6.83, -0.98, 29.19], [-6.83, -0.98, 27.01], [-8.38, 0.55, 27.03], [-8.38, 0.56, 24.88], [-6.83, -0.98, 24.88], [-6.83, -0.98, 22.72], [-8.38, 0.55, 22.72], [-8.38, 0.56, 20.58], [-6.83, -0.98, 20.56], [-6.82, -0.98, 18.49], [-8.39, 0.57, 18.45]], "relaxed_positions_A": [[-8.87, 1.02, 6.65], [-10.65, -0.01, 8.17], [-10.64, 2.05, 9.69], [-8.86, 1.02, 12.64], [-10.64, 0.02, 14.13], [-10.6, 2.06, 15.67], [-5.32, 1.02, 6.65], [-7.1, -0.01, 8.17], [-7.1, 2.05, 9.69], [-5.32, 1.02, 12.64], [-7.09, 0.01, 14.16], [-7.07, 2.06, 15.68], [-7.09, 4.09, 6.65], [-8.87, 3.06, 8.17], [-8.87, -1.02, 9.69], [-7.1, 4.11, 12.63], [-8.86, 3.09, 14.11], [-8.91, -1.03, 15.67], [-1.78, 1.02, 6.65], [-3.55, -0.01, 8.17], [-3.55, 2.05, 9.69], [-1.78, 1.02, 12.64], [-3.55, 0.01, 14.16], [-3.56, 2.06, 15.68], [-3.55, 4.09, 6.65], [-5.33, 3.06, 8.17], [-5.32, -1.02, 9.69], [-3.54, 4.11, 12.63], [-5.32, 3.08, 14.1], [-5.32, -1.04, 15.67], [-10.64, -2.05, 6.65], [-0.01, 6.13, 8.17], [-0.0, 2.05, 9.69], [-10.65, -2.04, 12.63], [-12.41, -3.05, 14.13], [-0.04, 2.06, 15.67], [-0.0, 4.09, 6.65], [-1.78, 3.06, 8.17], [-1.78, 5.12, 9.69], [-12.4, 1.03, 12.63], [-1.77, 3.08, 14.11], [-1.73, 5.11, 15.67], [-11.49, 0.56, 29.11], [-9.94, -0.98, 29.21], [-9.94, -0.98, 27.03], [-11.49, 0.56, 27.04], [-11.49, 0.56, 24.89], [-9.93, -0.98, 24.9], [-9.93, -0.98, 22.74], [-11.49, 0.56, 22.73], [-11.49, 0.56, 20.6], [-9.93, -0.98, 20.58], [-9.91, -0.98, 18.48], [-11.49, 0.56, 18.45], [-11.49, -2.51, 29.11], [-9.94, 2.09, 29.21], [-9.94, 2.09, 27.03], [-11.49, -2.52, 27.04], [-11.49, -2.51, 24.89], [-9.93, 2.09, 24.9], [-9.94, 2.09, 22.74], [-11.49, -2.51, 22.73], [-11.49, -2.51, 20.59], [-9.94, 2.09, 20.58], [-9.96, 2.09, 18.47], [-11.49, -2.51, 18.45], [-2.18, 3.63, 29.11], [-0.63, 2.09, 29.21], [-0.63, 2.09, 27.03], [-2.18, 3.63, 27.04], [-2.18, 3.63, 24.89], [-0.63, 2.09, 24.9], [-0.62, 2.09, 22.74], [-2.18, 3.63, 22.73], [-2.18, 3.62, 20.6], [-0.62, 2.09, 20.58], [-0.6, 2.09, 18.47], [-2.18, 3.63, 18.45], [-2.18, 0.56, 29.11], [-0.63, 5.16, 29.21], [-0.63, 5.17, 27.03], [-2.18, 0.56, 27.04], [-2.18, 0.56, 24.89], [-0.63, 5.16, 24.9], [-0.63, 5.16, 22.74], [-2.18, 0.56, 22.73], [-2.18, 0.56, 20.6], [-0.63, 5.16, 20.58], [-0.66, 5.16, 18.49], [-2.18, 0.56, 18.45], [-5.28, 3.63, 29.11], [-3.73, 2.09, 29.21], [-3.73, 2.09, 27.03], [-5.28, 3.63, 27.04], [-5.28, 3.63, 24.89], [-3.73, 2.09, 24.9], [-3.73, 2.09, 22.74], [-5.28, 3.63, 22.74], [-5.28, 3.62, 20.6], [-3.73, 2.09, 20.59], [-3.72, 2.09, 18.47], [-5.28, 3.62, 18.46], [-5.28, 0.56, 29.11], [-3.73, 5.16, 29.21], [-3.73, 5.17, 27.03], [-5.28, 0.56, 27.04], [-5.28, 0.56, 24.89], [-3.73, 5.16, 24.9], [-3.73, 5.16, 22.74], [-5.28, 0.56, 22.73], [-5.28, 0.57, 20.6], [-3.73, 5.16, 20.58], [-3.74, 5.16, 18.51], [-5.28, 0.56, 18.46], [-8.38, 3.63, 29.11], [-6.83, 2.09, 29.21], [-6.83, 2.09, 27.03], [-8.38, 3.63, 27.04], [-8.38, 3.63, 24.89], [-6.83, 2.09, 24.9], [-6.83, 2.09, 22.74], [-8.38, 3.63, 22.73], [-8.38, 3.62, 20.6], [-6.83, 2.09, 20.59], [-6.84, 2.09, 18.47], [-8.38, 3.63, 18.45], [-8.38, 0.56, 29.11], [-6.83, -0.98, 29.21], [-6.83, -0.98, 27.03], [-8.38, 0.56, 27.04], [-8.38, 0.56, 24.89], [-6.83, -0.98, 24.9], [-6.83, -0.98, 22.74], [-8.38, 0.56, 22.73], [-8.39, 0.56, 20.6], [-6.83, -0.98, 20.58], [-6.82, -0.98, 18.5], [-8.38, 0.56, 18.45]], "largest_force_eV_per_A": 0.051}, "notes_on_the_results": {"warnings": ["TiSe₂ has few states at its Fermi level, which its faces, strain or doping can therefore move, and it's calculated without spin–orbit coupling."]}, "run_times": ["structure search with the learned potential PET-MAD and D3 (138 atoms): 118 s on 16 vCPUs (AMD EPYC).", "r²SCAN+rVV10 relaxation of a slab in our DFT code, 3 runs (42 to 138 atoms): 58 to 567 s each on 16 vCPUs (AMD EPYC, Intel Xeon).", "r²SCAN+rVV10 single point of a slab in our DFT code (138 atoms): 285 s on 60 vCPUs (AMD EPYC).", "r²SCAN+rVV10 single point of a slab in our DFT code, 2 runs (42 to 96 atoms): 78 to 277 s each on 16 vCPUs (AMD EPYC, Intel Xeon)."]}